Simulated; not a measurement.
{"film": "amorphous In–Zn oxide (In:Zn = 2:1)", "defect": "an oxygen vacancy", "method": "Plane-wave PAW DFT in VASP 6.6.1, with the potentials In_d, Ga_d_GW, Zn, O and H, at 450 eV, in a periodic amorphous cell of about 72 metal atoms, made self-consistent at the one k-point (¼, ¼, ¼). Each run begins with a rough one in PBEsol, which in a charged cell gives a BRMIX warning, as it starts from neutral atoms. Every run is a single point at a structure that r²SCAN relaxed in our DFT code, in a cell that a learned potential had quenched. A defect's structure is a minimum from a search about one site. It needn't be the lowest there, nor its charge the stable one. The cell has one defect for about 100 O, and a uniform background cancels any charge. Its O are matched to the perfect film's by the least movement, which also names any vacant site, and a distance from the defect is from the nearest of that site and its H. r²SCAN and LAK are meta-GGAs, and HSE06 is a screened hybrid. A shift is a core electron's binding energy, as XPS sees it, less its element's mean in the perfect cell. An initial-state shift has no hole, and is that of the depth of r²SCAN's 1s level, for the metals too. A shift with the hole comes from the cost in total energy of taking an electron from one atom's O 1s, In 3d, Ga 2p or Zn 2p shell and out of the cell, while the valence electrons relax, without spin, and the atoms and the other core electrons are held. That cost less the 1s level's depth is set against its mean over eight O, or two atoms of that metal, drawn at random from the perfect cell, and the difference is added to the initial-state shift. A defect's cell is aligned with the perfect one on the levels of the half of the atoms that lie furthest from the defect. The atoms described are any hydroxyl's O, the nearest metal to any H on metal and, where electrons are trapped, the nearby metal or pair of metals whose spheres gain most s electrons in r²SCAN. Beside an H, those must also match the metals that hold the electrons in our DFT code. If that leaves no O or no metal, the most changed one is added, which is that within 4 Å whose 1s level the defect moves most, up or down. In, Ga and Zn count as bonded to O within 2.65, 2.35 and 2.5 Å, and to H within 2.45, 2.2 and 2.25, and H to O within 1.3.", "film's_making": "The film is modelled by 8 cubic, periodic and stoichiometric cells of 168 atoms, with no surface and no hydrogen of their own. A learned potential cooled each from a melt, at 30 K/ps from 1,900 to 700 K, at no pressure. Most compositions were cooled more slowly, but those like this one then tend to crystallise. r²SCAN relaxed the cells to zero pressure, though a cube keeps a shear stress of about 1 GPa, and aged them: it put a vacancy (neutral, and +2) or a proton at each O, or a hydride beside each metal atom, relaxed, undid that and relaxed again, and kept any form that was over 0.04 eV lower with no O–O or metal–metal bond. A wider search can still find lower ones. A sputtered or ALD film isn't made so, and its structure may differ.", "known_errors": "An initial-state shift can have the wrong sign beside a defect: in our first 450 or so defects, r²SCAN's hole added 0.4 to 1.0 eV at a hydroxyl, and took 0.3 to 1.0 eV from a metal with trapped electrons, 0.2 ± 0.1 from a hydride's metal and 0.1 ± 0.2 from an O beside a vacancy. Beside a charged defect that was alone, with no free carriers, the shifts would be roughly 0.2 eV higher for each positive charge and lower for each negative one, which can be 100% of them, and that isn't added. The few drawn atoms leave the zero of the shifts with a hole unsure by about 0.04 eV, or 8% of a shift of 0.5 eV. In five defects' cells, a cutoff of 600 eV or four k-points moved r²SCAN's shifts by at most 0.01 eV, or 2% of their mean size. Between gases, such shifts were within about 5% of those of PySCF with all electrons, though each metal had only two or three gases. No larger cell was tried, and no second code has repeated a film.", "lab_check": "Against hydroxyls' measured O 1s shifts in eight crystalline hydroxides and oxyhydroxides, r²SCAN's were 14% (0.16 eV) off on average, mostly too small, which passes our bar of 25%. LAK's and HSE06's were 12% off. In amorphous InGaZnO₄, ZnGa₂O₄ and ZnAl₂O₄, seven separations of O 1s from a metal's line, less the same in that metal's own oxide, were 92% (0.23 eV) off in r²SCAN, which misses that bar, though the sources themselves scatter by 0.1 to 0.3 eV. The shifts of metal–metal bonds in GaSe and InSe had the right sign and were 33% too small, but are too few for a test. No shift at a vacancy or a hydride was checked.", "series": "XPS shifts: oxygen vacancies in amorphous In–Zn oxide (In:Zn = 2:1)", "cell": {"name": "cell 3, site 156", "atoms_with_no_defect": "In48 Zn24 O96", "side_Å": 13.03, "film's_density_g/cm³": 6.48}, "charge": "0", "metals_about_the_vacant_site_in_the_perfect_film": "In3Zn", "atoms_within_4_Å_of_the_defect_or_described_below,_by_their_numbers_in_this_cell,_xyz_in_Å": "the vacant site: 0.00 0.00 0.00; In 44: 0.21 1.54 -0.71; In 21: 0.64 -0.14 2.10; Zn 69: -1.87 -1.35 0.43; In 31: 0.71 -1.40 -2.16; O 151: -0.79 -2.36 -0.96; O 99: 1.76 0.48 -2.30; O 154: -1.01 -1.64 2.22; O 135: -2.91 0.12 1.11; O 120: -1.15 2.94 0.29; O 111: -0.65 1.32 2.84; O 148: 2.40 1.15 2.03; O 144: 1.83 2.84 -0.60; Zn 66: -2.80 1.93 0.52; O 163: 2.21 -1.71 2.10; O 130: 2.25 -2.54 -1.27; O 158: -0.29 2.49 -2.63; O 157: -0.39 -0.28 -3.68; In 3: 3.31 1.49 -1.16; Zn 50: 2.32 -3.09 0.68", "about_this_form": ["In r²SCAN this form's highest filled level lies over the conduction edge or within 0.3 eV of it, so in a larger cell the band may take its electrons.", "The perfect film here is a lower form of the cell, to which the search for this defect led, though the drawn atoms are the first form's."], "atoms": [{"line": "O 1s of atom 151", "is": "the most changed O within 4 Å", "neighbours_(and_how_many_O_each_metal_has)": "Zn at 2.03 Å (4 O), In at 2.14 Å (5 O), In at 2.25 Å (6 O), In at 2.29 Å (6 O)", "from_the_defect_Å": 2.67, "in_the_perfect_film": "Zn at 2.09 Å (5 O), In at 2.13 Å (5 O), In at 2.18 Å (6 O), In at 2.19 Å (6 O)", "moved_from_there_Å": 0.14, "initial-state_shift_in_r²SCAN_eV": 0.29, "of_which_the_change_from_the_perfect_film_eV": 0.32, "shift_with_the_hole_eV": {"r²SCAN": 0.1, "LAK": 0.09, "HSE06": 0.07}}, {"line": "In 3d of atom 44", "is": "a metal with a share of the trapped electrons", "neighbours": "O at 2.09, 2.20, 2.20 and 2.46 Å; nearest metal In at 3.13 Å", "from_the_defect_Å": 1.71, "in_the_perfect_film": "O at 2.04, 2.09, 2.10, 2.10 and 2.31 Å; nearest metal In at 3.12 Å", "moved_from_there_Å": 0.36, "s_electrons_gained_in_r²SCAN": 0.14, "initial-state_shift_in_r²SCAN_eV": 0.11, "of_which_the_change_from_the_perfect_film_eV": 0.17, "shift_with_the_hole_eV": {"r²SCAN": -0.71, "LAK": -0.71, "HSE06": -0.78}}], "other_atoms_within_4_Å": {"columns": "the atom (and its neighbours), its distance from the defect in Å, its initial-state shift in r²SCAN, and the change in that from the perfect film, in eV", "rows": ["In 21 (5 O, was 6 O) 2.20 0.02 0.43", "Zn 69 (4 O, was 5 O) 2.34 0.14 0.50", "In 31 (5 O) 2.67 0.20 0.05", "O 99 (In4) 2.93 -0.15 -0.03", "O 154 (In2Zn2) 2.94 0.13 0.26", "O 135 (Zn4) 3.12 -0.14 0.17", "O 120 (In3Zn) 3.17 0.09 -0.24", "O 111 (In3Zn) 3.20 -0.51 0.12", "O 148 (In2Zn2) 3.34 -0.11 0.04", "O 144 (In3) 3.44 -0.41 -0.18", "Zn 66 (4 O) 3.44 -0.19 0.00", "O 163 (In2Zn2) 3.50 0.21 0.08", "O 130 (InZn3) 3.62 0.06 -0.17", "O 158 (In3Zn) 3.63 0.14 -0.20", "O 157 (In3Zn) 3.71 0.02 -0.17", "In 3 (5 O) 3.81 -0.60 -0.07", "Zn 50 (4 O) 3.92 0.01 -0.11"]}, "initial-state_shifts_in_r²SCAN_of_the_cell's_95_O": {"mean_change_from_the_perfect_film_of_the_12_within_4_Å_eV": 0.0, "greatest_eV": {"here": 0.83, "at_the_same_sites_in_the_perfect_film": 0.81}, "number_over_+0.8_eV": {"here": 1, "at_the_same_sites_in_the_perfect_film": 1}}, "mean_seconds_for_one_hole_on_16_vCPUs,_with_the_last_two_starting_from_r²SCAN's_orbitals": {"the start in PBEsol": 204, "r²SCAN": 446, "LAK": 527, "HSE06": 2184}, "run_times": ["r²SCAN ground state, with core levels and field gradients, in VASP, 2 runs (167 to 168 atoms): 726 to 869 s each on 16 vCPUs (AMD EPYC, Intel Xeon).", "single points with a core hole in r²SCAN, then LAK, then HSE06, in VASP, 2 runs (167 atoms): 3,337 to 3,387 s each on 16 vCPUs (AMD EPYC, Intel Xeon).", "LAK ground state, with core levels and field gradients, in VASP (167 atoms): 863 s on 16 vCPUs (AMD EPYC).", "HSE06 ground state, with core levels and field gradients, in VASP (167 atoms): 2,825 s on 16 vCPUs (Intel Xeon)."]}